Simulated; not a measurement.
{"formula": "Ta5WMo4", "space_group": "P4/mmm", "property": "electric field gradients and quadrupole couplings", "method": {"name": "r²SCAN", "program": "dft", "known_error": "In our tests on 74 crystals, 83 quadrupole couplings of various elements lay typically 10% from the measured ones, and within 25% four times in five, though small ones can be far off."}, "notes": ["Spin–orbit coupling is left out, which can move the gradients at and beside Ta and W. In our tests it moved some heavy elements' by next to nothing, and Bi's in Bi₂Se₃ by over half."], "caution": "Some of these results are doubtful; see the notes after them.", "values": {"sites": null}, "structure": {"cell": {"a": 3.216, "c": 16.114}, "sites": [["Ta", "1a", 0, 0, 0], ["Ta", "2g", 0, 0, 0.1996], ["Ta", "2g", 0, 0, 0.3992], ["W", "1d", 0.5, 0.5, 0.5], ["Mo", "2h", 0.5, 0.5, 0.0999], ["Mo", "2h", 0.5, 0.5, 0.2998]], "relaxed_in": "r²SCAN", "starting_structure": "a calculated one from the Alexandria database"}, "ground_state": {"method": "r²SCAN", "program": "dft", "energy_above_hull_meV_per_atom": 6, "magnetic_order": "none"}, "notes_on_the_results": {"notes": ["The gradients are for atoms at rest. Vzz is the tensor's principal value of largest size, in 10²¹ V/m², and η its asymmetry. C_Q is the size of eQVzz/h, for ⁹⁵Mo, which has spin 5/2 and Q = −22 mb (Stone, IAEA, INDC(NDS)-0833, 2021). A site's number counts its element's sites in the structure's order. None is given as a value, since a gradient at Mo didn't settle.", "The gradient at Mo1 didn't settle, since its Vzz of about +0.02 changes by 0.11 on a coarser mesh of k-points.", "The gradient at Mo2 didn't settle, since its Vzz of about −0.08 changes by 0.13 on a coarser mesh of k-points.", "Vzz at other sites: Ta1 +0.14, Ta2 +0.06, Ta3 +0.52, W +0.76. Vzz at Ta is unsure, since it changes much with the k-points.", "At another element's site that isn't called unsure, a coarser mesh of k-points may change the gradient by up to a quarter, or by 0.04 × 10²¹ V/m² where it is small."]}, "run_times": {"this_property": ["r²SCAN single point with electric field gradients, 2 runs (10 atoms): 9 s (1,176 k-points) and 14 s (2,400 k-points) on 16 vCPUs (AMD EPYC)."]}}